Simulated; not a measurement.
{"formula": "Ba8InSn2", "space_group": "C2/m", "property": "Bader charges", "method": {"name": "r²SCAN, with Bader's analysis of the density", "program": "our DFT code", "known_error": "In our tests on over 100 crystals, our DFT code's and VASP's mean charges of an element differed by 0.01 e in the median, and by about 0.3 e at most, in perchlorates, where our DFT code's match a calculation with all the electrons."}, "notes": ["Sites are numbered by element in the order of the structure's list, and are given only where an element's atoms differ by 0.05 e or more.", "A Bader charge is not an oxidation state: in a salt it's usually smaller, and in an alloy it also counts how the atoms share the space.", "Our own script averages the atoms' charges, and gives any maximum of the density on a bond between two like atoms of a non-metal or metalloid to those atoms.", "Electrons between the atoms, as in an electride, count as an atom's unless the density has a maximum there.", "The values leave out spin–orbit coupling."], "caution": "The crystal's structure or ground state is in some doubt; see the notes after the results.", "structure": {"cell": {"a": 21.767, "b": 5.974, "c": 8.241, "beta": 104.16}, "sites": [["Ba", "4i", 0.0936, 0, 0.4446], ["Ba", "4i", 0.1629, 0, 0.9537], ["Ba", "4i", 0.2931, 0, 0.6923], ["Ba", "4i", 0.4671, 0, 0.2065], ["In", "2a", 0, 0, 0], ["Sn", "4i", 0.307, 0, 0.2802]], "relaxed_in": "r²SCAN", "starting_structure": "a calculated one from the Alexandria database"}, "values": {"mean_charges_e": {"Ba": 0.87, "In": -2.45, "Sn": -2.27}, "charges_of_unlike_sites_e": {"Ba1": 0.75, "Ba2": 1.01, "Ba3": 0.91, "Ba4": 0.82}, "mean_basin_volumes_Å3": {"Ba": 39.8, "In": 71.6, "Sn": 64.8}}, "ground_state": {"method": "r²SCAN", "program": "our DFT code", "energy_above_hull_meV_per_atom": 38, "magnetic_order": "antiferromagnetic"}, "notes_on_the_results": {"notes": ["The remaining notes are on the crystal's structure and ground state.", "DFT often gives a metal weak moments that the real one lacks, so this one's may not be real."]}, "run_times": {"this_property": ["Our DFT code, r²SCAN single point with Bader charges (22 atoms, 100 k-points, spin-polarised): 17 min on 32 vCPUs (AMD EPYC).", "Our DFT code, r²SCAN single point with Bader charges (22 atoms, 100 k-points, spin-polarised): 6.0 min on 16 vCPUs (AMD EPYC).", "Together these used 10 vCPU-hours."]}}